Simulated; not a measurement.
{"formula": "WMn4Al3", "space_group": "P4/mmm", "property": "altermagnetism and spin splitting", "method": {"name": "r²SCAN", "program": "dft", "known_error": "Its classing of a given order agreed with a second analysis for all 137 antiferromagnets in our tests, so it is as sure as the calculated order and structure."}, "notes": ["The values leave out spin–orbit coupling.", "The remaining notes are on the crystal's structure and ground state.", "r²SCAN can give a metal moments that are too large, or that the real one lacks, and can choose the wrong order.", "r²SCAN's large moments on Mn made several metals' volumes over 5% too large in our tests."], "values": {"is_altermagnet": false, "largest_spin_moment_within_a_sphere_μB": 3.14}, "structure": {"cell": {"a": 2.959, "c": 12.08}, "sites": [["W", "1a", 0, 0, 0], ["Mn", "2h", 0.5, 0.5, 0.1194], ["Mn", "2h", 0.5, 0.5, 0.369], ["Al", "1b", 0, 0, 0.5], ["Al", "2g", 0, 0, 0.234]], "relaxed_in": "r²SCAN", "starting_structure": "a calculated one from the Alexandria database"}, "ground_state": {"method": "r²SCAN", "program": "dft", "energy_above_hull_meV_per_atom": 101, "magnetic_order": "antiferromagnetic"}, "notes_on_the_results": {"notes": ["In the calculated order, spins are parallel out to 2.96 Å, and opposed in all of the Mn2–Mn2 pairs at 3.16 Å and in none at 4.18 Å. An element's sites are numbered as they come in the structure. The real crystal's pattern can be another.", "It isn't an altermagnet, since an inversion takes one spin's atoms to the other's, which makes the two spins' bands the same at every k-point. None of the orders that were searched is one."]}}